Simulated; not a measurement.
{"formula": "MnPt5Cu4", "space_group": "Pmma", "property": "magnetic ground state among collinear orders", "method": {"name": "r²SCAN", "program": "dft", "known_error": "On metals of V to Ni other than oxides and halides in our tests, it told rightly whether a magnet has a net moment or is an antiferromagnet in 82 of 96, made strong magnets' net moments 14% too large on average, and gave moments to 13 of 22 that have no magnetic order. Its competing phases and elements may have used any of our builds. Put on one zero, their energies agreed within 0.13 meV per atom in nine of ten, but about one magnetic run in fifty ended in another state."}, "notes": ["The moments are spins alone, and a site's is that within a sphere whose radius is about 0.4 of its atom's shortest bond.", "A label such as Pt2 counts that element's sites, in the structure's order.", "The values with spin–orbit coupling rest on a further run, with no atom moved and the spins started along c. All the others leave it out.", "Plain r²SCAN's moments in the antiferromagnetic metals that we tested were about right where the measured ones are large, but 1 to 2 μB too high where those are about 2 μB or less. Plain r²SCAN also gives moments, small or large, to many metals that have no magnetic order."], "caution": "Some of these results are doubtful; see the notes after them.", "structure": {"cell": {"a": 4.36, "b": 14.232, "c": 4.414}, "sites": [["Mn", "2e", 0.25, 0, 0.2169], ["Pt", "2f", 0.25, 0.5, 0.709], ["Pt", "4k", 0.25, 0.1047, 0.7148], ["Pt", "4k", 0.25, 0.3027, 0.7089], ["Cu", "4k", 0.25, 0.2057, 0.2056], ["Cu", "4k", 0.25, 0.4015, 0.2046]], "relaxed_in": "r²SCAN", "starting_structure": "a calculated one from the Alexandria database"}, "values": {"magnetic_order": "antiferromagnetic", "kind_of_order_is_decided_in_this_method": true, "net_moment_μB_per_formula_unit": 0.0, "site_moments_μB": {"Mn": [3.99, -3.99], "Pt2": [0.07, -0.07]}, "with_spin_orbit": {"sizes_of_spin_moments_μB": {"Mn": 3.96}}, "without_it_on_the_same_k_points": {"sizes_of_spin_moments_μB": {"Mn": 3.98}}, "list_of_orders": [{"order": "the ground state's order (spins opposed in half of the Mn–Mn pairs at 3.07 Å, half at 4.34 Å and none at 14.53 Å)", "energy_meV_per_magnetic_atom": -9.2}, {"order": "spins opposed in none of the Mn–Mn pairs at 3.07 Å, none at 4.34 Å and all at 14.53 Å", "energy_meV_per_magnetic_atom": -4.2}, {"order": "spins opposed in all of the Mn–Mn pairs at 3.07 Å, none at 4.34 Å and all at 14.53 Å", "energy_meV_per_magnetic_atom": -0.8}, {"order": "parallel spins", "energy_meV_per_magnetic_atom": 0}]}, "ground_state": {"method": "r²SCAN", "program": "dft", "energy_above_hull_meV_per_atom": 51}, "notes_on_the_results": {"notes": ["By their coarse meshes of k-points, the list's energies can be several meV off.", "In a separate calculation of its elastic constants at 0 K, a strain lowered the structure's energy, so it came out mechanically unstable. These values are for it undistorted.", "The crystal's relaxation began in space group P4/mmm with 10 atoms in the primitive cell, and didn't keep that symmetry.", "Spins are opposed in all of the Mn–Mn pairs at 2.90 Å and in none at 3.32 Å. The spins form (001) layers 1.9 to 2.5 Å apart, two up and two down. In the usual tetragonal axes of the undistorted crystal, they are (110) layers.", "This is the lowest state found from seven collinear starts. The list's distances and energies, per Mn, are from rougher runs with fewer k-points, on the structure relaxed from parallel spins. With the two compared states relaxed and with the full k-points, this state lies 39 meV per Mn below parallel spins. The list leaves out further states, from +6.0 up.", "This order ends lower than in the list, after a relaxation that strains the crystal by up to 2.1% and shifts atoms by up to 0.20 Å."]}}